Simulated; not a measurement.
{"title": "A matched pair for the selective deposition of Ru: Ru(tmm)(CO)₃, with no inhibitor, on H-covered Ru and on SiO₂", "precursor": "Ru(tmm)(CO)₃ [tricarbonyl(trimethylenemethane)ruthenium]", "co-reactant": "H₂ [hydrogen]", "series": ["Selective deposition: Ru(tmm)(CO)₃ [tricarbonyl(trimethylenemethane)ruthenium], with no inhibitor, on two surfaces. The first is each member in turn, and the second is amorphous SiO₂ with 4.1 OH per nm²", "Selective deposition: each precursor, with no inhibitor, on two surfaces. The first is Ru(0001), with a full layer of H in fcc hollows, and the second is amorphous SiO₂ with 4.1 OH per nm²"], "method": "Plane-wave PAW DFT, on periodic slabs. Learned potentials quenched any glass and proposed the poses and paths, and r²SCAN+rVV10 refined the lowest, so it gives the structures, bond lengths and charges. The other functionals' energies are single points on those structures, with hybrids only where the slab has a gap. A lower pose or path may exist, and only a few sorts of first reaction were searched.", "known_errors": "Such calculations failed our test of whether they predict a measured selectivity. A kinetic rule, which we fixed beforehand, turned their energies into a call of growth on one surface, on the other, or with no selectivity. It was right for 22 of 50 published cases (44%), where always saying “no selectivity” is right for 25. Of the 25 selective cases it got 6 and had 3 backwards, and it called 9 of the other 25 selective. Where all the functionals agreed it was right for 19 of 38. On 24 further cases it got 11, as does that same guess. This tests the slabs, the energies and that rule together, and says nothing of any one energy's accuracy. The simpler comparisons of rates that are given here weren't tested themselves, and neither they nor the methods' agreement should be read as a forecast of whether or where a film grows. Each surface is one small, ideal patch, which is taken to stay as it is. A rate is that of the most reactive site that was found, however scarce, so a face with few such sites can seem as reactive as one with many. Steps, grain boundaries, dirt, later reactions, the precursor's decomposition in the gas and the growth of nuclei are left out, so a ratio of first steps' rates isn't a film's selectivity. This method's transition states missed our check against measurements: r²SCAN+rVV10 put 18 of 19, mostly of small molecules on silicon and metals, lower against the gas than experiments do, and was off by 0.38 eV on average (76% of their mean size, or 3.7 decades in a rate at 250 °C), and rev-vdW-DF2 by 0.30 eV (59%). A second check judged r²SCAN+rVV10's mean errors by pass marks that we fixed beforehand. Its measurements are mostly of small molecules, and its desorptions mostly of weakly bound ones, near 200 K. The 55 free-energy barriers to desorption from metals were 22% off, mostly too high, which passes, but is no better than guessing one value for all (rev-vdW-DF2 was 30% off, mostly too low, and misses). Without Au and Ag r²SCAN+rVV10's error is 32%, which would miss. The 31 on bare oxides and graphite were 18% off, which passes (rev-vdW-DF2 was 29% off, and misses). The 20 prefactors of desorption were 1.5 decades off, mostly too high, which only just passes, but is no better than guessing one value for all. The 16 free-energy barriers to a first reaction on metals were 26% off, mostly too low, which misses (rev-vdW-DF2 was 26% off, mostly too low, and misses). The 14 free-energy barriers to a layer's decomposition on metals were 51% off, mostly too high, which misses, and is no better than guessing one value for all (rev-vdW-DF2 was 50% off, and misses). The worst was four times too high, in a perfect layer that left its fragments no free site, and 3 more layers gave no value. The 10 chances that a precursor reacts at a collision were 4.2 decades off, too high in 8, which misses, and is no better than guessing one value for all (rev-vdW-DF2 was 4.0 decades off, too high in 8, and misses). About half of those references are our estimates from the dose that saturates a face, whereas the calculation is for its best site. The 12 chances that H₂ or CH₄ reacts at a collision with a metal were 1.6 decades off, too high in 12, which passes (rev-vdW-DF2 was 1.0 decades off, too high in 10, and passes). The 43 full layers' densities were 27% off, which misses. On metals the outcome was right for 42 of 43 molecules that react on heating, and 18 of 27 that leave whole, which misses. Another 5 of its slowest cases hadn't ended. No rate was checked for a precursor of Mo, Ru or Hf, on a native oxide, or for any precursor on a layer. The SiO₂ slab isn't in its lowest form. The values here count from the slab as it was prepared, unless they say otherwise.", "definitions": "Energies are electronic ones, in eV, with no zero-point term. A binding energy, a top and a reaction energy count from the surface and the molecule apart, and are negative where they lie lower. A reaction's top is its highest saddle, or what stands in for one, and its products may lie higher still. Its barrier is that top above the whole molecule's bound state, as it's given. No barrier was searched between that state and the gas or a path's start, so the desorption barrier is taken as the binding's size. A reaction's values are those of the site where its path was followed, and its product may lie lower at another. A table of the fastest reaction's rates takes each method's own fastest at each temperature. A star marks what is bound to the surface, and ·H a molecule or ligand that has taken up a hydrogen.", "rates": {"about": "Rates are by transition-state theory, from each named method's energies on r²SCAN+rVV10's structures, with a value for each temperature. The spread is the range of the methods' logarithms. rev-vdW-DF2 and optB88-vdW are close kin, so their agreement shows little. Gases are ideal, with their translation, rigid rotation, symmetry number and spin. Calculated vibrations are r²SCAN+rVV10's harmonic ones, of the whole molecule and of the surface's light atoms that it engages. A small imaginary one counts as real, and any under 50 cm⁻¹ is raised to that. Estimated vibrations come from a rule of ours, which turns a gas's rigid motions into soft vibrations and is fitted to calculated ones, so their prefactors are only typical ones. On 919 calculated states, most of them outside that fit, it misses the free energy's thermal part by 12% on average (about 13-fold in a rate at 280 °C), and by far more with bulky ligands, so it's shifted to match a like calculated state where there is one. Where H₂ meets a precursor's fragment, the estimate for a top or an added product is instead the median of the like calculated ones, which misses those by 7% on average. Every site is taken to cover 0.2 nm², to match the calculated one, to ignore its neighbours and to trap each molecule that strikes it while it's empty. Desorption follows from that by detailed balance. “At once” marks a constant over kT/h, about 10¹³ s⁻¹, where this theory fails and no spread is given. A reaction's rate is how fast an unreacted site is converted for good, if that were its only reaction. A product can fall back until its by-product leaves, or until a further step uses it up, which is assumed to take a second. Only the time that a site spends unreacted is counted, so a rate can exceed that step's. An H atom that splits off an arriving molecule on a metal is assumed not to return. The rate includes the wait for a molecule, so it can't exceed the collisions, and methods that all reach that limit may still differ on the barrier. Tunnelling, other conformers and a weakly bound molecule's free gliding are left out, so the spread isn't the whole error. These are single steps on an ideal face, and not rates of growth.", "celsius": [150, 250, 350], "pressures_Pa": {"precursor": 10, "co-reactant": 100}}, "surfaces": {"H-covered Ru": {"is": "Ru(0001), with a full layer of H in fcc hollows", "work_function_eV": {"r²SCAN+rVV10": 5.07}}, "SiO₂": {"is": "amorphous SiO₂ with 4.1 OH per nm²", "note": "This is one patch of 1.5 nm² of one glass, whose sites differ from each other and from other patches'. It has strained small rings, and hollows about 5 Å deep.", "its_form_here": "These are the values of another form of the surface, 0.02 eV below the prepared one in r²SCAN+rVV10, to which it relaxed once a molecule was taken off.", "slab's_band_edges_from_the_vacuum_eV": {"r²SCAN+rVV10": {"highest_filled": -7.92, "lowest_empty": -1.73}, "HSE06-D3(BJ)": {"highest_filled": -8.86, "lowest_empty": -1.55}}}}, "precursor_on_the_clean_surfaces": {"H-covered Ru": {"doubts": ["A ligand's leaving with one of the face's H wasn't among the sorts that were searched, and its top might be lower."], "whole_molecule": {"held_by": "no bond or hydrogen bond, going by distances", "shortest_distances_Å": {"its O to the face's Ru": 3.56}, "bader_charge_of_the_bound_molecule_e": -0.03, "binding_energy_eV": {"r²SCAN+rVV10": -0.53, "rev-vdW-DF2": -0.41, "optB88-vdW": -0.57, "spread": "0.16 eV (30%)"}, "vibrations": "calculated", "desorption": {"log10_prefactor_per_second_at_250_C": 16.8, "log10_rate_constant_per_second": {"r²SCAN+rVV10": [11.7, 12.7, "at once"], "rev-vdW-DF2": ["at once", "at once", "at once"], "optB88-vdW": [11.3, 12.3, 13.0]}}}, "fastest_reaction_by_r²SCAN+rVV10_at_250_C": {"equation": "Ru(tmm)(CO)₃ → Ru(tmm)(CO)₂* + CO*", "doubts": ["Some of these results are doubtful; see the notes after them."], "sort": "scission of its Ru–CO bond", "lengths_at_its_top_Å": {"Ru–C, parting": 2.09}, "bader_charge_of_the_gas's_atoms_at_its_end_e": -0.1, "barrier_eV": {"r²SCAN+rVV10": 1.35, "rev-vdW-DF2": 1.37, "optB88-vdW": 1.35, "spread": "0.02 eV (1%)"}, "top_eV": {"r²SCAN+rVV10": 0.82, "rev-vdW-DF2": 0.96, "optB88-vdW": 0.78, "spread": "0.18 eV (22%)"}, "reaction_energy_eV": {"r²SCAN+rVV10": -0.35, "rev-vdW-DF2": -0.09, "optB88-vdW": -0.26, "spread": "0.26 eV (74%)"}, "vibrations": "calculated", "log10_prefactor_per_second_at_250_C": 12.0, "notes_on_the_results": {"doubts": ["By r²SCAN+rVV10 at 250 °C its product mostly falls back, so its rate rests on the assumed further step, and would be higher if that is quicker, as when its parts move apart on the metal or one of them desorbs."]}}, "other_reactions": [{"equation": "Ru(tmm)(CO)₃ → Ru(CO)₃* + tmm*", "doubts": ["Some of these results are doubtful; see the notes after them."], "r²SCAN+rVV10": {"top_eV": 1.07, "reaction_energy_eV": 0.41}, "notes_on_the_results": {"doubts": ["At 250 °C its product mostly falls back.", "Its saddle is very loose, or another motion's."]}}, {"equation": "Ru(tmm)(CO)₃ → C₇H₅O₃Ru* + H*, by C–H scission", "r²SCAN+rVV10": {"top_eV": 1.46, "reaction_energy_eV": 1.18}}]}, "SiO₂": {"cell": "1.45 nm², 101 atoms before the gas, 1×1 k-points and 540 eV", "whole_molecule": {"held_by": "1 hydrogen bond between its O and the face's H", "shortest_distances_Å": {"its O to the face's H": 2.04}, "bader_charge_of_the_bound_molecule_e": 0.04, "binding_energy_eV": {"rev-vdW-DF2": -0.73, "optB88-vdW": -1.06, "HSE06-D3(BJ)": -0.93, "ωB97M-V": -0.89}, "vibrations": "calculated", "desorption": {"log10_prefactor_per_second_at_250_C": 17.6, "log10_rate_constant_per_second": {"r²SCAN+rVV10": [8.8, 10.5, 11.6], "rev-vdW-DF2": [10.3, 11.7, 12.7], "optB88-vdW": [6.3, 8.5, 9.9], "HSE06-D3(BJ)": [7.9, 9.8, 11.0], "ωB97M-V": [8.4, 10.2, 11.4], "spread": [4.0, 3.2, 2.8]}}}, "fastest_reaction_by_r²SCAN+rVV10_at_250_C": {"equation": "O–H* + Ru(tmm)(CO)₃ → O–Ru(CO)₃(tmm·H)*", "doubts": ["Some of these results are doubtful; see the notes after them."], "sort": "addition of the face's O–H to its tmm ligand and its Ru", "lengths_at_its_top_Å": {"O–H, parting": 1.51, "H–C, forming": 1.3, "Ru–O, forming": 3.41}, "bader_charge_of_the_gas's_atoms_at_its_end_e": 0.73, "barrier_eV": {"r²SCAN+rVV10": 1.03, "rev-vdW-DF2": 0.96, "optB88-vdW": 0.96, "HSE06-D3(BJ)": 1.05, "ωB97M-V": 1.02, "spread": "0.09 eV (9%)"}, "top_eV": {"r²SCAN+rVV10": 0.17, "rev-vdW-DF2": 0.24, "optB88-vdW": -0.1, "HSE06-D3(BJ)": 0.12, "ωB97M-V": 0.13, "spread": "0.34 eV (200%)"}, "reaction_energy_eV": {"r²SCAN+rVV10": -1.23, "rev-vdW-DF2": -1.05, "optB88-vdW": -1.39, "HSE06-D3(BJ)": -1.19, "ωB97M-V": -1.33, "spread": "0.34 eV (28%)"}, "vibrations": "calculated", "log10_prefactor_per_second_at_250_C": 12.0, "notes_on_the_results": {"doubts": ["By r²SCAN+rVV10 at 250 °C its product mostly falls back, so its rate rests on the assumed further step, and would be higher if that is quicker.", "Its reaction energy is that of a lower form of the product, to which no way was calculated."]}}, "other_reactions": [{"equation": "Ru(tmm)(CO)₃ → Ru(tmm)(CO)₂* + CO", "doubts": ["Some of these results are doubtful; see the notes after them."], "r²SCAN+rVV10": {"top_eV": 1.03, "reaction_energy_with_the_by_product_in_the_gas_eV": 0.93}, "notes_on_the_results": {"doubts": ["Its saddle is very loose, or another motion's."]}}]}}, "co_reactant_on_the_clean_surface": {"H-covered Ru": {"whole_molecule": {"held_by": "no bond or hydrogen bond, going by distances", "shortest_distances_Å": {"its H to the face's Ru": 3.38}, "bader_charge_of_the_bound_molecule_e": -0.01, "binding_energy_eV": {"r²SCAN+rVV10": -0.04, "rev-vdW-DF2": -0.04, "optB88-vdW": -0.06, "spread": "0.02 eV"}, "vibrations": "calculated", "desorption": {"log10_prefactor_per_second_at_250_C": 11.2, "log10_rate_constant_per_second": {"r²SCAN+rVV10": [11.7, 11.7, 11.6], "rev-vdW-DF2": [11.7, 11.7, 11.6], "optB88-vdW": [11.6, 11.5, 11.5], "spread": [0.1, 0.2, 0.1]}}}, "fastest_reaction_by_r²SCAN+rVV10_at_250_C": {"equation": "H₂ → H* + H*", "doubts": ["Some of these results are doubtful; see the notes after them."], "sort": "scission of its H–H bond", "lengths_at_its_top_Å": {"H–H, parting": 1.41}, "bader_charge_of_the_gas's_atoms_at_its_end_e": -0.11, "barrier_eV": {"r²SCAN+rVV10": 0.73, "rev-vdW-DF2": 0.85, "optB88-vdW": 1.01, "spread": "0.28 eV (38%)"}, "top_eV": {"r²SCAN+rVV10": 0.69, "rev-vdW-DF2": 0.8, "optB88-vdW": 0.95, "spread": "0.26 eV (38%)"}, "reaction_energy_eV": {"r²SCAN+rVV10": 0.49, "rev-vdW-DF2": 0.62, "optB88-vdW": 0.72, "spread": "0.23 eV (47%)"}, "vibrations": "calculated", "log10_prefactor_per_second_at_250_C": 9.1, "notes_on_the_results": {"doubts": ["By r²SCAN+rVV10 at 250 °C its H could return within a second, so its rate holds only if that H is carried off.", "Its reaction energy is that of a lower form of the product, to which no way was calculated."]}}, "log10_rate_of_the_fastest_reaction_per_site_per_second": {"r²SCAN+rVV10": [-4.2, -2.7, -1.7], "rev-vdW-DF2": [-5.6, -3.8, -2.6], "optB88-vdW": [-7.4, -5.2, -3.8], "spread": [3.2, 2.5, 2.1]}}}, "comparison": {"about": "These are calculated steps on ideal slabs, and no forecast of whether or where a film grows, even where the methods agree. A rule that we built on such steps called 22 of 50 published cases of selective deposition rightly (44%), where always saying “no selectivity” gets 25. What follows comes from the same states as the rates above. The precursor's uptake is how often an empty site gains it for at least a second. Where the bound molecule stays that long, every collision is assumed to count, less any that a calculated saddle before that state turns back. Otherwise it's the collisions times the chance of its likeliest reaction that leaves its central atom there. It has a range where a product can fall back or carry that atom off, or where the whole molecule, if it ignored its neighbours, would fill most sites but leaves within a second, as the further step that uses that state up takes a second or no time. Where r²SCAN+rVV10 has a by-product leave within that second, its calculated exit is the further step, and gives no range.", "log10_of_the_precursor's_uptake_on_H-covered Ru_over_that_on_SiO₂": {"r²SCAN+rVV10": [-8.3, "-7.3 to -5.8", "-8.7 to -2.7"], "rev-vdW-DF2": [-9.5, "-9.9 to -5.4", "-10.2 to -2.4"], "optB88-vdW": [-11.4, "-11.5 to -7.0", "-11.6 to -3.7"], "spread": [3.1, 4.2, 2.9]}, "at_250_C": "By r²SCAN+rVV10, on H-covered Ru the precursor is taken up by reacting (Ru(tmm)(CO)₃ → Ru(tmm)(CO)₂* + CO*), at under 10^-10 s⁻¹, or at about 10^-10 s⁻¹ if that product, which can fall back, is used up at once. On H-covered Ru every H is taken to stay, but some may leave as H₂ at this temperature, and the uptake at the freed atoms, which is left out, could be far faster and so overturn any lead of the other face's. On SiO₂ the precursor is taken up by reacting (O–H* + Ru(tmm)(CO)₃ → O–Ru(CO)₃(tmm·H)*), at about 10^-4 s⁻¹. Its calculated uptake is at least tenfold faster on SiO₂ by all 3 methods."}, "run_times": {"about": "Measured hours of all the calculations that this pair draws on, most of which other records share. A card is a GPU.", "programs": ["dft", "dft", "PET-MAD-S 1.6.0", "dft-python", "simple-dftd3 1.7"], "r²SCAN+rVV10": {"core_hours": 917.32, "card_hours": 0.11}, "rev-vdW-DF2": {"core_hours": 43.76}, "optB88-vdW": {"core_hours": 42.89}, "HSE06-D3(BJ)": {"core_hours": 5.19, "card_hours": 0.09}, "ωB97M-V": {"core_hours": 29.33, "card_hours": 0.23}, "searches, and other runs": {"core_hours": 266.73, "card_hours": 0.19}}}